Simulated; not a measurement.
{"formula": "V3Mo2Rh", "space_group": "P4/mmm", "property": "optical response and colour of a metal", "method": {"name": "r²SCAN", "program": "dft", "known_error": "In our tests on 21 metals, its reflectance near 633 nm missed the measured one by 4 percentage points in the median, but by 19 to 28 in copper, TiN and AuAl₂, and in an earlier test by 38 in VN."}, "notes": ["The spectrum is that of independent particles, without local fields or spin–orbit coupling. The free electrons' damping isn't calculated, but taken as 0.1 eV. The transitions between bands are smeared by 0.1 eV, and their lifetimes, which would smooth peaks and dips, are left out.", "A reflectance is a flat surface's at normal incidence, and the colour is that of its mirror reflection in daylight. They and ε are means over polarisations. The film is free-standing and has that mean ε, and the sunlight is AM1.5G. The sphere is far smaller than the wavelength, and a value for a range is a mean over photon energy. The dip is the lowest clear local minimum from 390 to 750 nm, and its place is only rough.", "The lowest plasmon is taken as the first energy at which ε₁ rises through zero with an ε₂ under 2, or under 5 if that zero is sharp. The strongest peak of energy loss can lie far higher. Over 8 eV ε₁ often grazes zero, so the plasmon can be many eV wide, and another zero could have counted. Its energy hasn't been tested against measurement."], "values": {"unscreened_plasma_energy_of_free_electrons_eV": 3.92, "least_unscreened_plasma_energy_over_polarisations_eV": 3.43, "polarisation_of_plasmon_and_onset": "across c", "lowest_plasmon_eV": 11.18, "interband_onset_eV": null, "reflectance_percent": {"450 nm": 57, "550 nm": 63, "633 nm": 67, "650 nm": 68}, "permittivity_at_633_nm": {"ε1": -9.8, "ε2": 32}, "dip_in_reflectance": {"wavelength_nm": 450, "reflectance_percent": 57}, "interband_ε2": {"0.5 eV": 98, "0.75 eV": 98, "1 eV": 96, "1.25 eV": 64, "1.5 eV": 51, "2 eV": 31, "3 eV": 24, "5 eV": 14}, "plasmonic_quality_−ε1/ε2_at_633_nm": 0.31, "colour_CIELAB": {"L*": 83, "a*": 2, "b*": 5, "C*": 6}, "sunlight_absorbed_by_an_opaque_piece_percent": 32, "daylight_through_a_10_nm_film_percent": 15, "width_of_hyperbolic_range_eV": 0.0, "absorption_of_a_small_sphere_in_water_um2_per_um3": {"400 to 700 nm": 10, "700 to 1350 nm": 2.5}, "mean_interband_ε2_from_800_to_2500_nm": 82}, "structure": {"cell": {"a": 3.045, "c": 9.112}, "sites": [["V", "1a", 0, 0, 0], ["V", "2g", 0, 0, 0.3279], ["Mo", "2h", 0.5, 0.5, 0.1699], ["Rh", "1d", 0.5, 0.5, 0.5]], "relaxed_in": "r²SCAN", "starting_structure": "a calculated one from the Alexandria database"}, "ground_state": {"method": "r²SCAN", "program": "dft", "energy_above_hull_meV_per_atom": 41, "magnetic_order": "none"}, "notes_on_the_results": {"notes": ["The free electrons' plasma energy is 3.92 eV (4.1 across c and 3.4 along c). The plasmon is given for light polarised across c, where the crystal conducts best. That polarisation's ε₁ first rises through zero at 0.49 eV, but with an ε₂ of 114 that is too damped to count as a plasmon. The lowest zero that is sharp, or has little loss, is the plasmon at 11.18 eV.", "For light polarised across c, the ε₂ of the transitions between bands is already over 1 at 0.3 eV, the lowest energy that is looked at, so no onset is given. A clear window, in which it stays under 1 just above the plasmon, is looked for only where the plasmon lies under 5 eV.", "The absorption of a small sphere of it in water has no strong, clear peak between 0.5 and 5 eV, but rises to 31 μm² per μm³ by 5 eV. The sphere's plasmon needs ε₁ near −3.5 and a small ε₂.", "From 2.75 eV to 3.68 eV, ε₁ is negative for one polarisation and positive for another, and that is the widest of several such stretches. But to count as hyperbolic it has to be larger in size than ε₂ in both, and no such range is 0.05 eV wide. Within that stretch it comes nearest at 3.32 eV, where ε is −3.2 + 25i across c and 1.9 + 23i along c."]}, "run_times": {"this_property": ["r²SCAN single point with independent-particle optics (6 atoms, 726 k-points, 363-point k-mesh for the optics, 100 bands, k·p interpolation between the k-points): 69 s on 4 vCPUs (AMD EPYC)."]}}